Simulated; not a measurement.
{"formula": "Ba3InSe4Br", "space_group": "I4/mcm", "property": "point defect", "of": {"defect": "O on Br's site"}, "method": {"name": "r²SCAN+rVV10 supercell at one k-point, searched from several starting structures in PBEsol, corrected for its size, and set against HSE06's band edges", "program": "VASP 6.6.1, with our DFT code for the band edges and the permittivity, and pydefect 0.10.1 for the correction", "known_error": "Twenty-four acceptors' levels were 0.26 eV from measured ones on average, and mostly too deep; formation energies were 0.5 eV off for Schottky and Frenkel pairs, nearly all in halides, and a like calculation of neutral oxygen vacancies was 0.8 eV off."}, "notes": ["Charges from +1 to −1 were calculated, in a supercell of 54 atoms whose images lie 9.7 Å apart. There, at one mean-value k-point, away from Γ, VASP relaxed eleven defect structures with PBEsol, and then, with r²SCAN+rVV10, the best at each charge that the defect held. A relaxation stops, often at its first step in the second functional, once it is predicted to gain under 4 meV more in the first or 8 meV in the second, and that gain is counted. One that runs out of steps may have up to 50 meV left. The size correction (after Kumagai and Oba) uses a static permittivity of 16 to 20 by axis.", "Only the nearest neighbours are listed, so longer bonds may be left out.", "The remaining notes are on the crystal's structure and ground state.", "The gap in r²SCAN+rVV10 is typically 20 to 30% too narrow, by our tests."], "caution": "Some of these results are doubtful; see the notes after them.", "structure": {"cell": {"a": 8.663, "c": 14.992}, "sites": [["Ba", "4a", 0, 0, 0.25], ["Ba", "8h", 0.1506, 0.6506, 0], ["In", "4b", 0, 0.5, 0.25], ["Se", "16l", 0.1614, 0.6614, 0.3578], ["Br", "4c", 0, 0, 0]], "relaxed_in": "r²SCAN+rVV10", "starting_structure": "a calculated one from the Open Quantum Materials Database"}, "values": {"stable_charges": null, "transition_levels": null, "formation_energy_with_fermi_level_at_valence_band_top_eV": null, "formation_energy_with_fermi_level_in_mid_gap_eV": null}, "ground_state": {"method": "r²SCAN+rVV10", "program": "our DFT code", "energy_above_hull_meV_per_atom": 0, "magnetic_order": "none"}, "notes_on_the_results": {"notes": ["The band edges are HSE06's, by our DFT code, 3.1 eV apart. Aligned by the mean electrostatic potential, HSE06's valence-band top lies 0.31 eV below r²SCAN+rVV10's, and its conduction-band bottom 0.20 eV above r²SCAN+rVV10's, whose gap is 2.64 eV with the supercell's settings. Unless it is said below, a deep level stays put while those edges move, so its depth changes by that edge's shift.", "The defect's levels aren't settled, since at a charge of +1 the whole cell rearranged. Started from the same rearrangement, the perfect supercell gains nothing that matters in PBEsol, so the rearrangement is the defect's own, and reaches too far for this cell.", "The study goes on without counting those runs of the defect, so none of the numbers below is settled. As the Fermi level rises through the gap, the defect's charge goes from 0 to −1. (0/−1) lies 0.74 eV above the valence-band top and 2.40 eV below the conduction-band bottom: its hole traps itself on and around one O (one with 4 Ba neighbours). That comes from the closed shell's own orbital, counted from the band edge, which avoids the self-interaction that spreads such a carrier. This level moves with that edge, so HSE06's shift is no part of its depth. A missing state could only deepen the acceptor level.", "At a charge of −1, it has 4 Ba at 2.57 to 2.72 Å and 5 Se at 3.52 to 4.04 Å, where Br had 6 Ba at 3.30 to 3.75 Å and 8 Se at 3.89 Å (of which 2 Ba are now 3.92 to 4.73 Å away and 3 Se are now 4.16 to 4.51 Å away), and lies 0.8 Å off the site, and 2 Ba atoms have moved 0.7 to 0.9 Å towards the defect's site. At a charge of 0 the defect has the trapped hole. 56% of its orbital is on one O, with 29% on one Se nearby. The O's 4 bonds to Ba, of 2.57 to 2.72 Å, change by between −0.13 and +1.72 Å. The O moves 0.96 Å relative to those neighbours. Of the atoms that hold it, one O and one Se close from 3.56 to 2.67 Å.", "Formation energy, not settled: 1.23 eV with the Fermi level in mid-gap (2.06 eV at the valence-band top and −0.34 eV at the conduction-band bottom), under the conditions of growth that favour the defect most, with chemical potentials, counted from the elements at 0 K, of −1.96 eV for O and −1.54 eV for Br, in equilibrium with solid BaSe from the Materials Project, solid Ba₂In₂Se₅ from the Materials Project, solid BaSe₃ from the Materials Project and solid In₂O₃ from the Materials Project. Where the energy is below zero, the defect would form until it had moved the Fermi level.", "At a charge of 0 the defect can capture an electron from the conduction-band bottom, which frees 2.40 eV. Its luminescence isn't settled, since its levels aren't, so these numbers are only for information. The atoms then move, by 14.3 amu^½ Å in mass-weighted distance, and give 1.29 eV to phonons, so the emission peaks at 1.12 eV. Of that relaxation, 0.21 eV is the correction for the cell's size, mostly for the ions' polarisation beyond it. The motion and its forces are only those within the cell. By the forces that set off that motion, the phonons' mean energy is 20 meV, and so the Huang–Rhys factor is 65. That makes the band 0.38 eV wide at half its height in the cold, and 0.62 eV at 300 K. The two states' parabolas cross 0.24 eV up, which is the classical barrier to capture without light. Any error in HSE06's gap passes into these energies.", "At a charge of +1 at least one starting structure didn't settle, or rearranged the whole cell, and is left out.", "These further numbers aren't settled. Another state at a charge of +1 isn't counted, since the whole cell rearranged. If it is counted, then by r²SCAN+rVV10's own states, at +1, 0 and −1, without the trapped one, (+1/−1) lies 0.60 eV above the valence-band top."]}, "run_times": {"this_property": ["Our DFT code, r²SCAN single point, 2 runs (18 atoms): 13 s (16 k-points) and 21 s (75 k-points) on 4 vCPUs (AMD EPYC).", "Our DFT code, r²SCAN single point with band energies (18 atoms, 16 k-points, bands at 37 k-points): 15 s on 16 vCPUs (AMD EPYC).", "Our DFT code, r²SCAN single point with band energies, 2 runs (18 atoms, 16 k-points): 19 s (bands at 6 k-points) and 26 s (bands at 13 k-points) on 4 vCPUs (AMD EPYC).", "Our DFT code, HSE06 single point with band energies (18 atoms, 16 k-points, bands at 2 k-points): 2.0 min on 16 vCPUs (Intel Xeon).", "Our DFT code, r²SCAN single point with band energies (18 atoms, 32 k-points, bands at 4 k-points): 9 s on 4 vCPUs (AMD EPYC).", "Our DFT code, r²SCAN DFPT Γ-point phonons, permittivity and Born charges with their ground state (18 atoms, 32 k-points, further k-points of its own for the field's response): 92 s on 16 vCPUs (Intel Xeon).", "pydefect, finite-size charge corrections, 20 runs: 2 to 4 s each on 4 vCPUs, summing to 53 s.", "Its runs, timed or not, include those on the perfect crystal, and any on an element, but not those behind its hull of competing phases."]}}